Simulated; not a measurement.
{"formula": "C5H6O7U", "space_group": "P2_1", "property": "electric field gradients and quadrupole couplings", "method": {"name": "r²SCAN+rVV10", "program": "dft", "known_error": "In our tests on 74 crystals, 83 quadrupole couplings of various elements lay typically 10% from the measured ones, and within 25% four times in five, though small ones can be far off."}, "notes": ["The gradients are for atoms at rest. Vzz is the tensor's principal value of largest size. A coupling is the size of eQVzz/h, for the isotope's tabulated quadrupole moment Q (Stone, IAEA, INDC(NDS)-0833, 2021). A site's number counts its element's sites in the structure's order. The gradients are calculated with harder PAW data than usual, which can change the gradients at elements other than U by about a tenth.", "Spin–orbit coupling is left out, which can move the gradients at and beside U. In our tests it moved some heavy elements' by next to nothing, and Bi's in Bi₂Se₃ by over half.", "Our tests had no ²H. Where water or a CH₃, NH₃ or NH₄ group turns, a measured coupling is an average, and can be far smaller.", "The remaining notes are on the crystal's structure and ground state.", "Where empty 5f levels set the gap, that in r²SCAN+rVV10 can be far narrower than a hybrid functional's, and we haven't tested it against measurement.", "With spin–orbit coupling a gap in r²SCAN+rVV10 is usually too narrow, so it needn't be nearer the real one than the gap without."], "caution": "Some of these results are doubtful; see the notes after them.", "structure": {"cell": {"a": 8.222, "b": 9.583, "c": 10.515, "beta": 104.55}, "sites": [["U", "2a", 0.2144, 0.0038, 0.1254], ["U", "2a", 0.2382, 0.7545, 0.5891], ["H", "2a", 0.0706, 0.4316, 0.5112], ["H", "2a", 0.0867, 0.3303, 0.0049], ["H", "2a", 0.0126, 0.2632, 0.7307], ["H", "2a", 0.1268, 0.4181, 0.2311], ["H", "2a", 0.1628, 0.3982, 0.754], ["H", "2a", 0.2268, 0.2273, 0.8101], ["H", "2a", 0.3386, 0.5801, 0.9262], ["H", "2a", 0.3011, 0.5318, 0.28], ["H", "2a", 0.377, 0.2715, 0.5014], ["H", "2a", 0.4174, 0.4238, 1.0096], ["H", "2a", 0.4403, 0.2044, 0.6639], ["H", "2a", 0.4596, 0.5865, 0.0913], ["C", "2a", 0.1269, 0.1025, 0.5677], ["C", "2a", 0.1279, 0.6565, 0.0651], ["C", "2a", 0.1427, 0.2872, 0.7323], ["C", "2a", 0.1773, 0.2539, 0.5995], ["C", "2a", 0.2068, 0.5117, 0.0692], ["C", "2a", 0.2446, 0.4515, 0.2092], ["C", "2a", 0.3658, 0.5265, 0.0206], ["C", "2a", 0.3615, 0.2813, 0.6009], ["C", "2a", 0.3606, 0.3258, 0.2278], ["C", "2a", 0.4162, 0.4261, 0.6518], ["O", "2a", 0.0132, 0.1736, 0.016], ["O", "2a", 0.0222, 0.5864, 0.5018], ["O", "2a", 0.0652, 0.3285, 0.4958], ["O", "2a", 0.0837, 0.4301, 0.9791], ["O", "2a", 0.1627, 0.0352, 0.2766], ["O", "2a", 0.209, 0.7272, 0.7483], ["O", "2a", 0.2047, 0.7516, 0.1367], ["O", "2a", 0.2225, 0.0041, 0.6142], ["O", "2a", 0.269, 0.7784, 0.4299], ["O", "2a", 0.2611, 0.9803, 0.9714], ["O", "2a", 0.3308, 0.2291, 0.1439], ["O", "2a", 0.354, 0.5299, 0.5826], ["O", "2a", 0.4822, 0.9381, 0.237], ["O", "2a", 0.4824, 0.3233, 0.3281]], "relaxed_in": "r²SCAN+rVV10", "starting_structure": "a measured one from the Crystallography Open Database"}, "values": {"sites": {"U1": {"Vzz_1e21_V_per_m2": 103, "asymmetry": 0.19, "Vzz_axis": "towards a neighbouring O"}, "U2": {"Vzz_1e21_V_per_m2": 103, "asymmetry": 0.11, "Vzz_axis": "towards a neighbouring O"}, "H1": {"Vzz_1e21_V_per_m2": 2.49, "asymmetry": 0.21, "isotope": "2H", "quadrupole_coupling_size_MHz": 0.172, "highest_NQR_line_MHz": 0.138}, "H2": {"Vzz_1e21_V_per_m2": 2.79, "asymmetry": 0.19, "isotope": "2H", "quadrupole_coupling_size_MHz": 0.193, "highest_NQR_line_MHz": 0.154}, "H3": {"Vzz_1e21_V_per_m2": 2.63, "asymmetry": 0.05, "isotope": "2H", "quadrupole_coupling_size_MHz": 0.182, "highest_NQR_line_MHz": 0.138}, "H4": {"Vzz_1e21_V_per_m2": 2.54, "asymmetry": 0.03, "isotope": "2H", "quadrupole_coupling_size_MHz": 0.175, "highest_NQR_line_MHz": 0.133}, "H5": {"Vzz_1e21_V_per_m2": 2.65, "asymmetry": 0.05, "isotope": "2H", "quadrupole_coupling_size_MHz": 0.183, "highest_NQR_line_MHz": 0.14}, "H6": {"Vzz_1e21_V_per_m2": 2.65, "asymmetry": 0.04, "isotope": "2H", "quadrupole_coupling_size_MHz": 0.183, "highest_NQR_line_MHz": 0.139}, "H7": {"Vzz_1e21_V_per_m2": 2.63, "asymmetry": 0.04, "isotope": "2H", "quadrupole_coupling_size_MHz": 0.182, "highest_NQR_line_MHz": 0.138}, "H8": {"Vzz_1e21_V_per_m2": 2.59, "asymmetry": 0.03, "isotope": "2H", "quadrupole_coupling_size_MHz": 0.179, "highest_NQR_line_MHz": 0.135}, "H9": {"Vzz_1e21_V_per_m2": 2.6, "asymmetry": 0.02, "isotope": "2H", "quadrupole_coupling_size_MHz": 0.18, "highest_NQR_line_MHz": 0.136}, "H10": {"Vzz_1e21_V_per_m2": 2.68, "asymmetry": 0.04, "isotope": "2H", "quadrupole_coupling_size_MHz": 0.186, "highest_NQR_line_MHz": 0.141}, "H11": {"Vzz_1e21_V_per_m2": 2.66, "asymmetry": 0.02, "isotope": "2H", "quadrupole_coupling_size_MHz": 0.184, "highest_NQR_line_MHz": 0.139}, "H12": {"Vzz_1e21_V_per_m2": 2.71, "asymmetry": 0.04, "isotope": "2H", "quadrupole_coupling_size_MHz": 0.187, "highest_NQR_line_MHz": 0.142}, "C1": {"Vzz_1e21_V_per_m2": 4.97, "asymmetry": 0.38}, "C2": {"Vzz_1e21_V_per_m2": 4.95, "asymmetry": 0.34}, "C3": {"Vzz_1e21_V_per_m2": 1.26, "asymmetry": 0.21}, "C4": {"Vzz_1e21_V_per_m2": 3.68, "asymmetry": 0.23}, "C5": {"Vzz_1e21_V_per_m2": 3.85, "asymmetry": 0.27}, "C6": {"Vzz_1e21_V_per_m2": -1.27, "asymmetry": 0.8}, "C7": {"Vzz_1e21_V_per_m2": 1.41, "asymmetry": 0.26}, "C8": {"Vzz_1e21_V_per_m2": -1.42, "asymmetry": 0.74}, "C9": {"Vzz_1e21_V_per_m2": 5.05, "asymmetry": 0.3}, "C10": {"Vzz_1e21_V_per_m2": 5.04, "asymmetry": 0.35}, "O1": {"Vzz_1e21_V_per_m2": -10.1, "asymmetry": 0.94, "isotope": "17O", "quadrupole_coupling_size_MHz": 6.28, "highest_NQR_line_MHz": 1.68}, "O2": {"Vzz_1e21_V_per_m2": 10.1, "asymmetry": 0.9, "isotope": "17O", "quadrupole_coupling_size_MHz": 6.26, "highest_NQR_line_MHz": 1.68}, "O3": {"Vzz_1e21_V_per_m2": 14.6, "asymmetry": 0.99, "isotope": "17O", "quadrupole_coupling_size_MHz": 9.03, "highest_NQR_line_MHz": 2.39}, "O4": {"Vzz_1e21_V_per_m2": -15.5, "asymmetry": 0.92, "isotope": "17O", "quadrupole_coupling_size_MHz": 9.62, "highest_NQR_line_MHz": 2.58}, "O5": {"Vzz_1e21_V_per_m2": -0.35, "asymmetry": 0.71, "isotope": "17O", "quadrupole_coupling_size_MHz": 0.218, "highest_NQR_line_MHz": 0.061}, "O6": {"Vzz_1e21_V_per_m2": 0.27, "asymmetry": 0.69, "isotope": "17O", "quadrupole_coupling_size_MHz": 0.165, "highest_NQR_line_MHz": 0.046}, "O7": {"Vzz_1e21_V_per_m2": -11.5, "asymmetry": 0.69, "isotope": "17O", "quadrupole_coupling_size_MHz": 7.11, "highest_NQR_line_MHz": 1.98}, "O8": {"Vzz_1e21_V_per_m2": -11.5, "asymmetry": 0.69, "isotope": "17O", "quadrupole_coupling_size_MHz": 7.13, "highest_NQR_line_MHz": 1.99}, "O9": {"Vzz_1e21_V_per_m2": -0.114, "asymmetry": 0.61, "isotope": "17O", "quadrupole_coupling_size_MHz": 0.071, "highest_NQR_line_MHz": 0.02}, "O10": {"Vzz_1e21_V_per_m2": -0.184, "asymmetry": 0.71, "isotope": "17O", "quadrupole_coupling_size_MHz": 0.114, "highest_NQR_line_MHz": 0.032}, "O11": {"Vzz_1e21_V_per_m2": -12.5, "asymmetry": 0.65, "isotope": "17O", "quadrupole_coupling_size_MHz": 7.72, "highest_NQR_line_MHz": 2.16}, "O12": {"Vzz_1e21_V_per_m2": -12.4, "asymmetry": 0.65, "isotope": "17O", "quadrupole_coupling_size_MHz": 7.66, "highest_NQR_line_MHz": 2.15}, "O13": {"Vzz_1e21_V_per_m2": -12.3, "asymmetry": 0.64, "isotope": "17O", "quadrupole_coupling_size_MHz": 7.64, "highest_NQR_line_MHz": 2.14}, "O14": {"Vzz_1e21_V_per_m2": -12.5, "asymmetry": 0.61, "isotope": "17O", "quadrupole_coupling_size_MHz": 7.76, "highest_NQR_line_MHz": 2.19}}}, "ground_state": {"method": "r²SCAN+rVV10", "program": "dft", "energy_above_hull_meV_per_atom": 131, "magnetic_order": "none"}, "notes_on_the_results": {"notes": ["Where the asymmetry is near 1, Vzz's sign and axis say little.", "The remaining notes are on the crystal's structure and ground state.", "The ground state's band edges weren't searched for again with spin–orbit coupling, so its gap with that may be too wide."]}, "run_times": {"this_property": ["r²SCAN+rVV10 single point with electric field gradients (76 atoms, 48 k-points, 800 eV cutoff): 5.0 min on 16 vCPUs (AMD EPYC)."]}}